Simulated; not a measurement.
{"formula": "Sb2Se3", "space_group": "Pnma", "property": "barrier to an ion's migration", "of": {"ion": "Se", "charge": -2, "mechanism": "vacancy", "path": "the easiest that leads in all three directions"}, "method": {"name": "r²SCAN+rVV10 in a supercell, on paths from nudged elastic bands in the learned potential PET-MAD", "program": "The DFT code, with UPET 0.3.1 and ASE 3.30 for the paths", "known_error": "For doubly charged ions in crystals without moments we have compared only four barriers with measurements, which plain r²SCAN missed by 0.1 to 0.3 eV, three of them too low."}, "notes": ["The barrier is the least energy, above the lowest form of one isolated vacancy, at which the hops that were found join into one network in three directions. The energy to make the vacancy, its binding to other defects, and zero-point motion are left out.", "The potential's own values come from structures that the learned potential PET-MAD relaxed and DFT didn't. The potential was trained on r²SCAN, and has no notion of charge.", "An element's sites are numbered in the order in which the structure lists them.", "Fixed settings of the search for hops, unless a run says otherwise: BFGS relaxes the defect's forms to 0.015 eV/Å or for 150 steps, whichever comes first. A band starts with 5 to 9 images between its ends, and has springs of 1 eV/Å² and the improved tangent. FIRE moves it to 0.3 eV/Å or for 25 steps, and then, with its top image climbing and looser limits for the others, to 0.04 eV/Å or for 80 steps. A band that passes a resting place is split there. A top image that hasn't settled is then moved on its own, by BFGS. A hop is given up if its ends relax to other places, if over 0.12 eV/Å is left on its top image, or if an atom jumps over 2.2 Å between images. In a larger cell BFGS relaxes each form and saddle to 0.01 eV/Å or for 110 steps, with a saddle kept from moving along its band. Any band still running 120 minutes into the search is stopped, and so is any relaxation at 180 minutes.", "Fixed settings of DFT's correction of a hop: it takes up to 10 quasi-Newton steps, which start from the potential's force constants and move no atom over 0.2 Å. They end once the next is predicted to change the energy by under 0.02 eV, or 0.06 after the last that is allowed, and that change is added. A saddle whose first forces reach 0.15 eV/Å (rms) is also tested by a step off it, if any step is left.", "The values leave out spin–orbit coupling.", "The remaining notes are on the crystal's structure and ground state.", "Without spin–orbit coupling, a narrow gap in r²SCAN+rVV10 of a compound of Sb, Te, Hg or Tl can be too wide as well as too narrow."], "caution": "Some of these results are doubtful; see the notes after them.", "structure": {"cell": {"a": 12.011, "b": 3.989, "c": 11.603}, "sites": [["Sb", "4c", 0.0302, 0.25, 0.1709], ["Sb", "4c", 0.3552, 0.25, 0.9615], ["Se", "4c", 0.0531, 0.25, 0.6287], ["Se", "4c", 0.2104, 0.25, 0.306], ["Se", "4c", 0.3721, 0.25, 0.5542]], "relaxed_in": "r²SCAN+rVV10", "starting_structure": "a measured one from the Crystallography Open Database"}, "values": {"barrier_in_all_three_directions_eV": 1.23, "hops_calculated_in_DFT": [{"between": "Se2 and Se3", "length_Å": 3.67, "saddle_above_the_lowest_form_eV": 0.66}, {"between": "Se2 and Se3", "length_Å": 3.47, "direction": "in the ac plane", "saddle_above_the_lowest_form_eV": 0.83}, {"between": "Se2 and Se1", "length_Å": 3.82, "saddle_above_the_lowest_form_eV": 0.84}, {"between": "Se1 and Se1", "length_Å": 3.81, "saddle_above_the_lowest_form_eV": 1.23}, {"between": "Se2 and Se1", "length_Å": 4.04, "saddle_above_the_lowest_form_eV": 1.42}], "energy_above_the_lowest_form_eV": {"Se2": 0.0, "Se3": 0.14, "Se1": 0.71}, "neighbours_of_the_moving_ion": {"at_the_limiting_saddle": "2 Sb at 2.65 Å, 2 more Sb at 3.22 to 3.30 Å and 4 Se at 3.53 to 3.74 Å", "nearest_other_atom_there": "Sb at 3.93 Å", "nearest_Sb_there_had_they_not_moved": "2.03 to 2.08 Å", "nearest_Sb_when_it_is_on_its_lattice_site": "3 at 2.60 to 2.99 Å"}, "by_the_learned_potential_alone": {"barrier_in_all_three_directions_without_size_correction_eV": null, "energies_along_the_limiting_hop_without_size_correction_eV": [0.36, 0.41, 0.49, 0.81, 1.0, 0.81, 0.55, 0.44, 0.35], "limiting_hop_bows_by_Å": 0.0}}, "ground_state": {"method": "r²SCAN+rVV10", "program": "dft", "energy_above_hull_meV_per_atom": 0, "magnetic_order": "none"}, "notes_on_the_results": {"notes": ["The supercell has 60 atoms and repeats every 11.6 Å, with the crystal's lattice held. The vacancy is made by removing Se²⁻, against a uniform background charge, so no polaron goes with it.", "As the potential relaxes it in this supercell, without DFT, the vacancy is lowest at Se2. It is 0.01 eV higher at Se3 and 0.34 eV higher at Se1.", "The barrier isn't corrected for the strain between the defect and its periodic copies, which is often worth 0.1 eV. The potential's correction, from a cell of 240 atoms (20.6 Å), wasn't applied, since the potential is too far from r²SCAN+rVV10 here. By a sum over point charges, the charge's interaction with its copies makes the barrier too high by about 0.5 eV divided by the static permittivity, which wasn't calculated.", "On the potential's vacancy and saddle, r²SCAN+rVV10 found forces of 0.09 eV/Å (rms). Relaxing them in r²SCAN+rVV10 moved atoms by up to 0.12 Å. That took 1 step for the vacancy and 1 step for the saddle.", "The easiest path, which crosses the crystal along b, takes 0.66 eV, by a calculation that rests partly on structures which only the potential relaxed.", "The potential's own barrier has no value, since the vacancy's forms shift against each other by 0.29 eV between supercells of 60 and 240 atoms. Taken as they stand, its energies give 1.00 eV in this supercell. To the potential this lattice is squeezed, with a mean pressure of 1.1 GPa, which can shift its own values.", "In the supercell the potential has 0.66 eV for the saddle that limits its own easiest path, and on the same structures, with no atom moved, a second potential, PET-OMat, has 0.62 eV.", "The search follows a limited number of forms and hops, and can miss a lower path. Of 14 candidate hops, 8 were followed to a saddle."]}, "run_times": {"this_property": ["The learned potential PET-MAD, relaxations and nudged elastic bands for a vacancy's hops (59 atoms, at least 8 paths, minima and saddles relaxed again with 239 atoms): 5.7 min on 16 vCPUs (AMD EPYC).", "The learned potential PET-MAD, finite-difference Hessian to precondition DFT's steps, 8 runs (59 atoms): 31 to 45 s each on 4 vCPUs (AMD EPYC), summing to 5.2 min.", "r²SCAN+rVV10 single point, 23 runs (59 atoms, 1 k-point, charged cell): 38 to 75 s each on 4 vCPUs, summing to 20 min.", "Together these used 3.2 vCPU-hours."]}}